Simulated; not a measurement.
{"formula": "Ni2ZrGa", "space_group": "Fm-3m", "property": "plasma frequency and Fermi velocity", "method": {"name": "r²SCAN", "program": "The DFT code and BoltzTraP2 26.3.1", "known_error": "In our tests on 28 metals, its plasma frequencies missed the measured ones by 13% in the median and were mostly too high, most of all in the magnets Fe and FeSn, at 1.7 and 2.6 times the measured."}, "notes": ["BoltzTraP2 interpolated the bands from 120 irreducible k-points. The sums over the Fermi surface are at 300 K, without spin–orbit coupling. The plasma frequency is Drude's, unscreened. All electrons are taken to have one mean free path λ, which isn't calculated. Correlations that make electrons heavier are left out.", "The remaining notes are on the crystal's structure and ground state.", "A real form can lie above another if it is made at high pressure or temperature. DFT can also misrank two forms, as r²SCAN puts rutile above anatase, and hcp Co above bcc."], "caution": "The crystal's structure or ground state is in some doubt; see the notes after the results.", "values": {"plasma_frequency_eV": 4.27, "rms_fermi_velocity_1e5_m_per_s": 3.48, "resistivity_times_mean_free_path_1e-16_ohm_m2": 9.93}, "structure": {"cell": {"a": 6.063}, "sites": [["Ni", "8c", 0.25, 0.25, 0.25], ["Zr", "4a", 0, 0, 0], ["Ga", "4b", 0.5, 0.5, 0.5]], "relaxed_in": "r²SCAN", "starting_structure": "a measured one from the Crystallography Open Database"}, "ground_state": {"method": "r²SCAN", "program": "dft", "energy_above_hull_meV_per_atom": 66, "magnetic_order": "none"}, "notes_on_the_results": {"notes": ["The remaining notes are on the crystal's structure and ground state.", "The crystal lies 66 meV per atom above another structure of this formula, one from OQMD in space group P6_3/mmc."]}, "run_times": {"this_property": ["r²SCAN single point with band energies, 3 runs (4 atoms, 9×9×9 k-mesh): from 3 s (bands at 56 k-points) to 6 s (bands at 320 k-points) on 4 vCPUs (AMD EPYC), summing to 13 s.", "BoltzTraP2, band interpolation and Boltzmann transport, 2 runs (4 atoms, 3 bands): 5 s (56 irreducible k-points) and 5 s (120 irreducible k-points) on 4 vCPUs (Intel Xeon).", "Together these used 92 vCPU-seconds."]}}